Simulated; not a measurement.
{"formula": "BaSiP2", "space_group": "I-42d", "property": "spin–orbit splittings at the band edges", "method": {"name": "r²SCAN with spin–orbit coupling", "program": "dft", "known_error": "In our tests on 11 semiconductors with no atom heavier than tellurium, r²SCAN's split-off energies were typically 5% under the measured ones (in Carrier and Wei, arXiv:cond-mat/0403409), while its gaps are usually too narrow, and its spin splittings have had only one test against measurement (Sakano et al., arXiv:1205.3005)."}, "notes": ["The bands, and so the gap, were made self-consistent with spin–orbit coupling, with no atom moved."], "caution": "The crystal's structure or ground state is in some doubt; see the notes after the results.", "values": {"r²SCAN_gap_without_the_coupling_eV": 1.02, "r²SCAN_gap_with_the_coupling_eV": 1.02, "valence_top_at": "Γ", "conduction_bottom_at": "Γ", "valence_spin_splitting_meV": 0, "valence_spin_splitting_coefficient_α_eV_Å": 0.05, "conduction_spin_splitting_meV": 0, "conduction_spin_splitting_coefficient_α_eV_Å": "under 0.05"}, "structure": {"cell": {"a": 7.07, "c": 7.798}, "sites": [["Ba", "4a", 0, 0, 0], ["Si", "4b", 0, 0, 0.5], ["P", "8d", 0.355, 0.25, 0.125]], "relaxed_in": "r²SCAN+rVV10", "starting_structure": "a calculated one from the Alexandria database"}, "ground_state": {"method": "r²SCAN+rVV10", "program": "dft", "energy_above_hull_meV_per_atom": 38, "magnetic_order": "none"}, "notes_on_the_results": {"notes": ["Without the coupling, neither edge is a threefold level that lies clear of the other bands, so no split-off energy is given.", "Spins at the valence edge: the band's two branches lie within 1 meV of each other. Near Γ they part by 2αk, with a linear coefficient α of 0.05 eV Å across [0 0 1] and next to nothing along it. The spins turn the opposite way to k as k goes round the point, in Dresselhaus's pattern. Their component along any one axis makes up at most 50% of their squared length, with each direction of k weighted by its splitting squared. Rashba's pattern makes up 0% of the spins' squared length, with the same weights.", "Spins at the conduction edge: the band's two branches lie within 1 meV of each other. Near Γ they have no splitting that is linear in k, or one with a coefficient under 0.05 eV Å. The fit gives about 0.009, which is too small to be resolved here.", "The remaining notes are on the crystal's structure and ground state.", "The crystal lies 38 meV per atom above another structure of this formula, one from Alexandria in space group C2/c.", "At its size, the gap in r²SCAN+rVV10 is typically 20 to 40% too narrow, by our tests, and can be under half the real one."]}, "run_times": {"this_property": ["r²SCAN single point, 2 runs (8 atoms): 7 s (75 k-points) and 9 s (192 k-points) on 4 vCPUs (AMD EPYC).", "r²SCAN single point with band energies, 2 runs (8 atoms, 75 k-points): 6 s (bands at 3 k-points) and 13 s (bands at 59 k-points) on 4 vCPUs (AMD EPYC).", "r²SCAN+SOC single point with band energies (8 atoms, 75 k-points, with a search for the band edges over many further k-points): 15 s on 16 vCPUs (AMD EPYC).", "Together these used 6.3 vCPU-minutes."]}}